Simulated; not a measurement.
{"formula": "Sm2MoO6", "space_group": "C2/c", "property": "band gap", "method": {"name": "HSE06, without phonons or spin–orbit coupling", "program": "our DFT code", "known_error": "In our tests on 25 oxides of early transition metals to which it gave 2 to 4 eV, HSE06 missed the measured gap, mostly an edge of absorption, by 0.4 eV on average, and was usually too wide."}, "notes": ["Real 4f levels can lie within the gap, and absorb light below it.", "Coordinates of k are in the reciprocal axes of the conventional cell.", "The remaining notes are on the crystal's structure and ground state.", "Sm is calculated as trivalent, with its 4f electrons held in the core, so their moment and levels are left out. Its PAW file is pslibrary's, regenerated with an added f projector that was set by agreement with VASP.", "Sm's empty 4f level may really lie below the conduction band, and narrow the gap."], "structure": {"cell": {"a": 16.617, "b": 11.277, "c": 5.465, "beta": 108.17}, "sites": [["Sm", "4e", 0, 0.1098, 0.25], ["Sm", "4e", 0, 0.6336, 0.25], ["Sm", "8f", 0.1703, 0.1167, 0.8813], ["Mo", "8f", 0.1537, 0.3577, 0.4392], ["O", "8f", 0.0742, 0.2379, 0.5849], ["O", "8f", 0.0808, 0.4659, 0.4824], ["O", "8f", 0.0923, 0.017, 0.0795], ["O", "8f", 0.1063, 0.2796, 0.1388], ["O", "8f", 0.2276, 0.2981, 0.7337], ["O", "8f", 0.2325, 0.4457, 0.3618]], "relaxed_in": "r²SCAN", "starting_structure": "a calculated one from the Materials Project"}, "values": {"band_gap_eV": 3.44, "gap_type": "indirect", "valence_top_at": "Γ", "conduction_bottom_at": "zone-boundary point k = (0.5, 0.5, −0.5)", "least_direct_gap_eV": 3.48, "least_direct_gap_at": "zone-boundary point k = (1, 0, 0)"}, "ground_state": {"method": "r²SCAN", "program": "our DFT code", "energy_above_hull_meV_per_atom": 0, "band_gap_eV": 2.43, "magnetic_order_without_4f_moments": "none"}, "run_times": {"this_property": ["Our DFT code, HSE06 single point with band energies (36 atoms, 24 k-points, bands at 4 k-points): 4.7 min on 32 vCPUs (AMD EPYC)."]}}